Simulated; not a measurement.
{"series": "Loss of CO from M(CO)3 as a neutral molecule, in the gas", "what_changes": "the central atom, M", "about": "These values are gathered from the members' own records, and the series may have further members that aren't given here. A pair of members is compared in the methods that have both. The methods disagree on it if two put it in opposite orders, each by more than any stated margin, and it's otherwise too close to tell if one is within that margin. Signs are counted likewise. A percentage is null where the mean size is within the margin. Agreement between methods doesn't show that they're right.", "quantities": [{"quantity": "the reaction's enthalpy at 298 K, in kJ/mol", "methods_and_checks": ["Single points, in Gaussian bases, on PBE0-D3(BJ) structures, with shared vibrational and spin–orbit terms. CCSD(T) is in a triple-zeta basis, with MP2's correction to quadruple zeta. A member may never have been made. The check that follows covers only the members that are marked as within it. On 25 measured binding enthalpies of neutral ligands (mostly CO on transition metals, and amines and ethers on group 13), ωB97M-V is off by a mean of 13 kJ/mol (12%), and misses the marks that were set beforehand."], "members": [{"member": "Cr(CO)3", "note": "It's within the check. The methods disagree on the spin of Cr(CO)3: the singlet is lower in r²SCAN-D4 and ωB97M(2). Every value is for the quintet. The DFT code warned of Cr(CO)2 in CCSD(T) (reference not lowest), so that method's value is less sure.", "ωB97M-V": 114.6, "PBE0-D3(BJ)": 123.2, "r²SCAN-D4": 137.6, "ωB97M(2)": 144.4, "CCSD(T)": 124.7}, {"member": "Mo(CO)3", "note": "It's within the check.", "ωB97M-V": 231.1, "PBE0-D3(BJ)": 263.7, "r²SCAN-D4": 273.5, "ωB97M(2)": 254.8, "CCSD(T)": 247.6}, {"member": "W(CO)3", "note": "It's within the check.", "ωB97M-V": 245.5, "PBE0-D3(BJ)": 283.1, "r²SCAN-D4": 290.9, "ωB97M(2)": 273.1, "CCSD(T)": 263.8}, {"member": "Fe(CO)3", "note": "It's within the check. In ωB97M-V, Fe(CO)2 is a mixture of spins (⟨S²⟩ is 2.17, against 2.00 for a pure triplet), and its energy isn't corrected for that. CCSD(T) is unsure for Fe(CO)3, whose T1 diagnostic is 0.051. CCSD(T) is unsure for Fe(CO)2, whose T1 diagnostic is 0.048. The DFT code warned of Fe(CO)2 in CCSD(T) (reference not lowest), so that method's value is less sure.", "ωB97M-V": 117.1, "PBE0-D3(BJ)": 145.3, "r²SCAN-D4": 183.7, "ωB97M(2)": 187.5, "CCSD(T)": 121.8}, {"member": "Ru(CO)3", "note": "It's within the check. In ωB97M-V the triplet of Ru(CO)2 is only 18 kJ/mol higher, which is too little to be sure of its spin.", "ωB97M-V": 148.7, "PBE0-D3(BJ)": 173.7, "r²SCAN-D4": 185.5, "ωB97M(2)": 161.4, "CCSD(T)": 151.8}, {"member": "Os(CO)3", "note": "It's within the check. ωB97M-V's reaction energy is 37 kJ/mol below CCSD(T)'s 218 (both electronic), so the main value is unsure. Os(CO)2 has a degenerate ground state, whose spin–orbit lowering (about 22 kJ/mol to first order) is treated only roughly, and may be missed in part or wholly. Every method shares that error. The methods disagree on the spin of Os(CO)2: the singlet is lower in PBE0-D3(BJ) and r²SCAN-D4 and ωB97M(2). Every value is for the triplet.", "ωB97M-V": 166.6, "PBE0-D3(BJ)": 228.2, "r²SCAN-D4": 254.9, "ωB97M(2)": 211.3, "CCSD(T)": 203.4}, {"member": "Co(CO)3", "note": "It's within the check.", "ωB97M-V": 108.4, "PBE0-D3(BJ)": 136.1, "r²SCAN-D4": 167.8, "ωB97M(2)": 149.2, "CCSD(T)": 121.5}, {"member": "Rh(CO)3", "ωB97M-V": 123.0, "PBE0-D3(BJ)": 142.3, "r²SCAN-D4": 154.8, "ωB97M(2)": 139.8, "CCSD(T)": 131.2}, {"member": "Ir(CO)3", "note": "Ir(CO)2 has a degenerate ground state, whose spin–orbit lowering (about 42 kJ/mol to first order) is treated only roughly, and may be missed in part or wholly. Every method shares that error.", "ωB97M-V": 114.8, "PBE0-D3(BJ)": 156.9, "r²SCAN-D4": 174.5, "ωB97M(2)": 139.8, "CCSD(T)": 126.9}, {"member": "Ni(CO)3", "note": "It's within the check.", "ωB97M-V": 125.1, "PBE0-D3(BJ)": 141.9, "r²SCAN-D4": 167.1, "ωB97M(2)": 165.5, "CCSD(T)": 140.4}, {"member": "Pd(CO)3", "ωB97M-V": 62.2, "PBE0-D3(BJ)": 77.6, "r²SCAN-D4": 92.7, "ωB97M(2)": 74.8, "CCSD(T)": 64.7}, {"member": "Pt(CO)3", "ωB97M-V": 81.9, "PBE0-D3(BJ)": 99.9, "r²SCAN-D4": 110.9, "ωB97M(2)": 87.2, "CCSD(T)": 70.9}], "agreement": {"margin": 4.0, "all methods": {"on_each_member's_sign": {"agree": 12, "disagree": 0}, "on_each_pair's_order": {"agree": 50, "disagree": 12, "too_close_to_tell": 4}}, "PBE0-D3(BJ) against ωB97M-V": {"on_each_member's_sign": {"agree": 12, "disagree": 0}, "on_each_pair's_order": {"agree": 57, "disagree": 3, "too_close_to_tell": 6}, "mean_difference": 27.7, "mean_absolute_difference_as_percent_of_the_mean_size": 20.3, "mean_absolute_difference_in_changes_between_members_as_percent_of_their_mean_size": 27.0}, "r²SCAN-D4 against ωB97M-V": {"on_each_member's_sign": {"agree": 12, "disagree": 0}, "on_each_pair's_order": {"agree": 54, "disagree": 6, "too_close_to_tell": 6}, "mean_difference": 46.2, "mean_absolute_difference_as_percent_of_the_mean_size": 33.9, "mean_absolute_difference_in_changes_between_members_as_percent_of_their_mean_size": 35.9}, "ωB97M(2) against ωB97M-V": {"on_each_member's_sign": {"agree": 12, "disagree": 0}, "on_each_pair's_order": {"agree": 53, "disagree": 8, "too_close_to_tell": 5}, "mean_difference": 29.2, "mean_absolute_difference_as_percent_of_the_mean_size": 21.3, "mean_absolute_difference_in_changes_between_members_as_percent_of_their_mean_size": 33.7}, "CCSD(T) against ωB97M-V": {"on_each_member's_sign": {"agree": 12, "disagree": 0}, "on_each_pair's_order": {"agree": 60, "disagree": 0, "too_close_to_tell": 6}, "mean_difference": 10.8, "mean_absolute_difference_as_percent_of_the_mean_size": 9.3, "mean_absolute_difference_in_changes_between_members_as_percent_of_their_mean_size": 20.9}}}, {"quantity": "the length of the bond that breaks, in Å", "methods_and_checks": ["Relaxed in PBE0-D3(BJ), in the DFT code. On 33 measured gas-phase bond lengths, PBE0-D3(BJ) is off by a mean of 0.009 Å (0.5%), and passes the marks that were set beforehand."], "members": [{"member": "Cr(CO)3", "PBE0-D3(BJ)": 1.97}, {"member": "Mo(CO)3", "PBE0-D3(BJ)": 1.895}, {"member": "W(CO)3", "PBE0-D3(BJ)": 1.894}, {"member": "Fe(CO)3", "PBE0-D3(BJ)": 1.838}, {"member": "Ru(CO)3", "PBE0-D3(BJ)": 1.918}, {"member": "Os(CO)3", "PBE0-D3(BJ)": 1.913}, {"member": "Co(CO)3", "PBE0-D3(BJ)": 1.806}, {"member": "Rh(CO)3", "PBE0-D3(BJ)": 1.935}, {"member": "Ir(CO)3", "PBE0-D3(BJ)": 1.917}, {"member": "Ni(CO)3", "PBE0-D3(BJ)": 1.783}, {"member": "Pd(CO)3", "PBE0-D3(BJ)": 1.966}, {"member": "Pt(CO)3", "PBE0-D3(BJ)": 1.922}]}]}